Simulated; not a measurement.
{"formula": "Hf7Co2Sn2", "space_group": "Imm2", "property": "Bader charges", "method": {"name": "r²SCAN, with Bader's analysis of the density", "program": "our DFT code", "known_error": "In our tests on over 100 crystals, our DFT code's and VASP's mean charges of an element differed by 0.01 e in the median, and by about 0.3 e at most, in perchlorates, where our DFT code's match a calculation with all the electrons."}, "notes": ["Sites are numbered by element in the order of the structure's list, and are given only where an element's atoms differ by 0.05 e or more.", "A Bader charge is not an oxidation state: in a salt it's usually smaller, and in an alloy it also counts how the atoms share the space.", "Our own script averages the atoms' charges, and gives any maximum of the density on a bond between two like atoms of a non-metal or metalloid to those atoms.", "Electrons between the atoms, as in an electride, count as an atom's unless the density has a maximum there.", "The values leave out spin–orbit coupling.", "The remaining notes are on the crystal's structure and ground state.", "r²SCAN puts the magnetic metals Cr, Fe and Co too low in energy beside many of their compounds, so one that has been made can seem unstable, most of all where that element is among its competing phases."], "structure": {"cell": {"a": 3.336, "b": 14.833, "c": 9.05}, "sites": [["Hf", "2a", 0, 0, 0], ["Hf", "4d", 0, 0.1428, 0.4399], ["Hf", "4d", 0, 0.3218, 0.6438], ["Hf", "4d", 0, 0.343, 0.2783], ["Co", "4d", 0, 0.2312, 0.9541], ["Sn", "2a", 0, 0, 0.6705], ["Sn", "2b", 0, 0.5, 0.7857]], "relaxed_in": "r²SCAN", "starting_structure": "a calculated one from the Alexandria database"}, "values": {"mean_charges_e": {"Hf": 1.05, "Co": -2.22, "Sn": -1.45}, "charges_of_unlike_sites_e": {"Hf1": 0.8, "Hf2": 1.11, "Hf3": 1.0, "Hf4": 1.16}, "mean_basin_volumes_Å3": {"Hf": 17.6, "Co": 20.9, "Sn": 29.4}}, "ground_state": {"method": "r²SCAN", "program": "our DFT code", "energy_above_hull_meV_per_atom": 111, "magnetic_order": "none"}, "run_times": {"this_property": ["Our DFT code, r²SCAN single point with Bader charges (11 atoms, 432 k-points): 3.6 min on 4 vCPUs (Intel Xeon)."]}}